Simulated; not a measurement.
{"material": "amorphous Nb₀.₇Si₀.₃O₂.₃₅ on Ge₇Sn", "family": "amorphous insulators on silicon, germanium and other cubic channels", "design": {"channel": "Ge7Sn", "host": "Nb", "guest": "Si", "share": 0.3, "nitrogen": 0}, "what": "one cell of amorphous Nb₀.₇Si₀.₃O₂.₃₅", "formula": "Nb22O73Si9", "method": "Quenched from the melt with the learned potential PET-MAD, which also gave the vibrations, and relaxed with its cell in r²SCAN (our DFT code). The gap with vibrations is from one snapshot, so its difference from the gap at rest is noisy. A gap is at Γ. It passes over one filled level for every 20 anions, and up to as many empty ones that are spread over fewer than ten atoms. The number of empty levels that are passed over is 1 in r²SCAN, 0 in HSE06, and in dielectric-dependent PBE0 0 at rest and 1 in the snapshot. So those four gaps may not all end on the same level. With no empty level passed over in each, and the same filled ones, the gaps would be 3.56, 4.61, 5.72 and 5.65 eV. Our DFT code is version 0.2.0, and VASP is version 6.6.1, in our patched build r10. PET-MAD gives forces in two ways, as the gradient of its energy and by a quicker direct prediction, which needn't agree with it. This cell was quenched with the gradient, and the glasses in the method's own check against measurements with the direct forces. The optical permittivity is from r²SCAN in VASP.", "check_against_measurements": {"summary": "This method failed its check, against internal photoemission from one group on 12 channels and photoemission from seven groups on silicon. Between channels, a change in the insulator's conduction edge over the channel's valence edge was 0.68 eV off (root mean square), where 0.5 was allowed and predicting no change gives 0.70. A change of insulator was 0.69 eV off for electrons, against 0.64, and 0.87 for holes, against 0.92. Without silica, both were about twice as far off as predicting no change. Against internal photoemission, the conduction edges of insulators other than silica lay 0.5 eV too low on silicon, on average, and 0.5 eV too high on germanium. Barriers for holes were 0.7 eV too high on average, and Al₂O₃'s and HfO₂'s on silicon 0.9 to 2.3 eV too high. Nine of the alloy channels weren't compared, SiGe among them. The channel's gap, which the barrier for electrons subtracts, is unchecked, as are the density, the permittivity and the bonds.", "properties": {}}, "caveats": ["By our own rule, a cell is partly crystallised if its cations' strongest Bragg peak is over half a perfect crystal's. Glassy ones have 0.15 to 0.4 of it, and some lie between.", "The hybrid's gaps of these glasses can miss those of real films by about 2 eV either way. Silica's is 9.9 eV against a measured 8.9 (Afanas'ev and Stesmans, 2000)."], "quench_ps": 13.8, "partly_crystallised": false, "density_g_cm3": 3.395, "optical_permittivity_zz": 3.482, "gap_ev": {"r2scan": 3.72, "hse06": 4.611, "dielectric_dependent_pbe0": 5.721, "dielectric_dependent_pbe0_with_vibrations": 5.774}, "cations": {"Nb": {"anions_around": 5.273, "median_bond_angstrom": 1.934}, "Si": {"anions_around": 4.0, "median_bond_angstrom": 1.617}}, "largest_force_left_ev_angstrom": 0.042, "structure_from_learned_potential": {"lattice_angstrom": [[11.971, 0.0, 0.0], [0.0, 11.971, 0.0], [0.0, 0.0, 11.971]], "sites_fractional": [["Nb", 0.6608, 0.8523, 0.4325], ["Nb", 0.1575, 0.6515, 0.3871], ["O", 0.3127, 0.9888, 0.4554], ["O", 0.4534, 0.9228, 0.905], ["O", 0.9329, 0.1022, 0.3318], ["O", 0.6792, 0.565, 0.6939], ["O", 0.8329, 0.7537, 0.9511], ["Si", 0.1915, 0.9394, 0.4205], ["O", 0.6057, 0.7287, 0.9322], ["O", 0.2272, 0.4427, 0.2171], ["Nb", 0.3563, 0.2347, 0.6407], ["O", 0.8394, 0.4065, 0.7075], ["O", 0.4076, 0.5375, 0.1333], ["O", 0.0553, 0.2471, 0.7077], ["Nb", 0.7578, 0.0474, 0.8242], ["Nb", 0.1493, 0.0776, 0.0075], ["O", 0.281, 0.3306, 0.7439], ["O", 0.0122, 0.8185, 0.6522], ["O", 0.2471, 0.9863, 0.9261], ["O", 0.6969, 0.3292, 0.5632], ["O", 0.859, 0.1679, 0.791], ["Nb", 0.042, 0.6634, 0.6575], ["Si", 0.0667, 0.9412, 0.6391], ["O", 0.2658, 0.5476, 0.836], ["Si", 0.9479, 0.1675, 0.6898], ["O", 0.2312, 0.2272, 0.3056], ["O", 0.8952, 0.6174, 0.6967], ["Si", 0.4342, 0.0389, 0.4295], ["O", 0.5443, 0.0467, 0.1028], ["O", 0.8646, 0.9591, 0.8794], ["O", 0.6131, 0.5001, 0.0351], ["O", 0.1798, 0.9398, 0.7112], ["O", 0.026, 0.968, 0.0258], ["O", 0.0773, 0.1606, 0.1411], ["Nb", 0.3188, 0.9472, 0.7867], ["O", 0.5289, 0.9466, 0.4253], ["Nb", 0.5329, 0.4509, 0.1522], ["Si", 0.8007, 0.5322, 0.7409], ["O", 0.1958, 0.805, 0.4129], ["O", 0.673, 0.1089, 0.6828], ["O", 0.6777, 0.1422, 0.4402], ["O", 0.0783, 0.6723, 0.832], ["Si", 0.2773, 0.5594, 0.1713], ["Nb", 0.2755, 0.3737, 0.3624], ["O", 0.7977, 0.2894, 0.3153], ["O", 0.2103, 0.6734, 0.6381], ["O", 0.4175, 0.3907, 0.3294], ["Nb", 0.3283, 0.6444, 0.7336], ["O", 0.6191, 0.5131, 0.2638], ["O", 0.0322, 0.3014, 0.3507], ["O", 0.0432, 0.6416, 0.2837], ["O", 0.6398, 0.5477, 0.4713], ["O", 0.0889, 0.485, 0.6842], ["Nb", 0.1313, 0.3699, 0.7684], ["O", 0.448, 0.9095, 0.6971], ["Nb", 0.7789, 0.109, 0.321], ["Si", 0.679, 0.0552, 0.0797], ["O", 0.3315, 0.1021, 0.7193], ["O", 0.302, 0.124, 0.0916], ["O", 0.271, 0.6518, 0.2683], ["Nb", 0.4349, 0.1466, 0.1586], ["O", 0.7885, 0.5376, 0.876], ["O", 0.0991, 0.9728, 0.5124], ["Nb", 0.5602, 0.6124, 0.5975], ["O", 0.4627, 0.1343, 0.5233], ["O", 0.2855, 0.2895, 0.5134], ["O", 0.9796, 0.0383, 0.6735], ["O", 0.7576, 0.9446, 0.0849], ["O", 0.7275, 0.1404, 0.172], ["Nb", 0.0892, 0.1565, 0.2893], ["Si", 0.8294, 0.348, 0.5858], ["Nb", 0.9229, 0.6099, 0.1788], ["O", 0.6853, 0.7194, 0.3418], ["O", 0.0406, 0.642, 0.5051], ["O", 0.2209, 0.6093, 0.0586], ["O", 0.5017, 0.285, 0.6598], ["O", 0.3099, 0.7821, 0.8084], ["O", 0.1221, 0.1807, 0.911], ["O", 0.8881, 0.4246, 0.4934], ["O", 0.09, 0.4236, 0.9117], ["O", 0.9315, 0.7833, 0.1478], ["O", 0.5641, 0.7489, 0.5313], ["Nb", 0.904, 0.3911, 0.336], ["Nb", 0.6144, 0.1959, 0.5764], ["Nb", 0.8934, 0.8774, 0.0333], ["O", 0.2137, 0.5097, 0.432], ["O", 0.7554, 0.8776, 0.5367], ["O", 0.7368, 0.9613, 0.3231], ["O", 0.9459, 0.4531, 0.1927], ["O", 0.1502, 0.0084, 0.311], ["O", 0.7724, 0.6287, 0.1251], ["O", 0.9943, 0.5974, 0.0387], ["Nb", 0.5377, 0.8385, 0.8125], ["Nb", 0.1203, 0.5768, 0.9413], ["O", 0.825, 0.5529, 0.327], ["O", 0.4148, 0.5563, 0.6134], ["Nb", 0.7221, 0.6399, 0.9756], ["O", 0.433, 0.1037, 0.3074], ["Si", 0.6949, 0.5854, 0.3535], ["O", 0.4951, 0.2902, 0.1323], ["O", 0.6705, 0.9144, 0.7862], ["O", 0.6871, 0.103, 0.9523], ["O", 0.4967, 0.6931, 0.742], ["O", 0.8841, 0.223, 0.5835]]}, "structure_after_r2scan": {"lattice_angstrom": [[11.768, -0.076, 0.42], [-0.076, 11.625, 0.409], [0.42, 0.409, 12.417]], "sites_fractional": [["Nb", 0.6781, 0.849, 0.4347], ["Nb", 0.1296, 0.6587, 0.3737], ["O", 0.3197, 0.9737, 0.4677], ["O", 0.4392, 0.9029, 0.9026], ["O", 0.9426, 0.0962, 0.3194], ["O", 0.6695, 0.537, 0.7067], ["O", 0.8293, 0.7582, 0.9596], ["Si", 0.201, 0.932, 0.4247], ["O", 0.6053, 0.7114, 0.9323], ["O", 0.2305, 0.4385, 0.199], ["Nb", 0.3517, 0.2385, 0.6172], ["O", 0.843, 0.399, 0.7068], ["O", 0.4069, 0.5721, 0.1425], ["O", 0.062, 0.2413, 0.7394], ["Nb", 0.7384, 0.0546, 0.8258], ["Nb", 0.1613, 0.0893, 0.0003], ["O", 0.282, 0.3358, 0.7154], ["O", 0.0074, 0.8143, 0.6601], ["O", 0.237, 0.9921, 0.9076], ["O", 0.7241, 0.3211, 0.5568], ["O", 0.8476, 0.17, 0.7765], ["Nb", 0.0392, 0.6554, 0.664], ["Si", 0.0719, 0.9363, 0.6382], ["O", 0.249, 0.5176, 0.834], ["Si", 0.9609, 0.1685, 0.6956], ["O", 0.2614, 0.2194, 0.2694], ["O", 0.8829, 0.6173, 0.6989], ["Si", 0.4435, 0.0311, 0.4351], ["O", 0.5354, 0.0706, 0.1165], ["O", 0.8509, 0.9696, 0.8796], ["O", 0.613, 0.501, 0.0576], ["O", 0.1892, 0.9269, 0.6968], ["O", 0.018, 0.9898, 0.0133], ["O", 0.0841, 0.1583, 0.1374], ["Nb", 0.3175, 0.9407, 0.7777], ["O", 0.5417, 0.9388, 0.4382], ["Nb", 0.5145, 0.4621, 0.1745], ["Si", 0.7945, 0.5191, 0.7496], ["O", 0.2044, 0.7957, 0.4101], ["O", 0.6601, 0.1111, 0.6829], ["O", 0.6876, 0.146, 0.4311], ["O", 0.067, 0.6647, 0.8323], ["Si", 0.2661, 0.5679, 0.1536], ["Nb", 0.2568, 0.3684, 0.3461], ["O", 0.8347, 0.2936, 0.3111], ["O", 0.2108, 0.6709, 0.6472], ["O", 0.403, 0.411, 0.3237], ["Nb", 0.3216, 0.6319, 0.7387], ["O", 0.6057, 0.5164, 0.2777], ["O", 0.0681, 0.2918, 0.3481], ["O", 0.9962, 0.6909, 0.3114], ["O", 0.6366, 0.533, 0.4804], ["O", 0.0783, 0.478, 0.7016], ["Nb", 0.1386, 0.3692, 0.7894], ["O", 0.4557, 0.9053, 0.6999], ["Nb", 0.7841, 0.1164, 0.308], ["Si", 0.6705, 0.0757, 0.0827], ["O", 0.331, 0.1028, 0.7048], ["O", 0.2994, 0.1042, 0.0873], ["O", 0.2213, 0.6596, 0.2377], ["Nb", 0.4069, 0.1546, 0.1765], ["O", 0.785, 0.5276, 0.8807], ["O", 0.0996, 0.9663, 0.5101], ["Nb", 0.5646, 0.5964, 0.6078], ["O", 0.4681, 0.1305, 0.5172], ["O", 0.2746, 0.2766, 0.4925], ["O", 0.9942, 0.0376, 0.682], ["O", 0.7465, 0.9579, 0.0846], ["O", 0.732, 0.1561, 0.1656], ["Nb", 0.099, 0.1459, 0.2789], ["Si", 0.852, 0.3505, 0.5873], ["Nb", 0.9111, 0.6319, 0.1912], ["O", 0.6954, 0.7146, 0.3484], ["O", 0.0473, 0.6399, 0.5175], ["O", 0.2249, 0.6043, 0.035], ["O", 0.5019, 0.2988, 0.6207], ["O", 0.3019, 0.7691, 0.8102], ["O", 0.1632, 0.2181, 0.9183], ["O", 0.9142, 0.4352, 0.4925], ["O", 0.0629, 0.4217, 0.9223], ["O", 0.9217, 0.7968, 0.1427], ["O", 0.59, 0.7412, 0.5488], ["Nb", 0.9373, 0.3972, 0.3447], ["Nb", 0.6191, 0.1971, 0.5666], ["Nb", 0.8833, 0.8942, 0.0252], ["O", 0.1728, 0.4989, 0.3994], ["O", 0.7811, 0.8802, 0.5193], ["O", 0.7431, 0.9644, 0.3134], ["O", 0.996, 0.4878, 0.2241], ["O", 0.1724, 0.0035, 0.3128], ["O", 0.7683, 0.6256, 0.1316], ["O", 0.986, 0.6074, 0.0519], ["Nb", 0.5324, 0.8218, 0.8177], ["Nb", 0.1019, 0.5729, 0.9477], ["O", 0.8179, 0.536, 0.3234], ["O", 0.4109, 0.553, 0.6202], ["Nb", 0.724, 0.6302, 0.9826], ["O", 0.4404, 0.092, 0.3138], ["Si", 0.6885, 0.5752, 0.3594], ["O", 0.4716, 0.3027, 0.1462], ["O", 0.6651, 0.9111, 0.7944], ["O", 0.6773, 0.1179, 0.9528], ["O", 0.4925, 0.6769, 0.7494], ["O", 0.9246, 0.2323, 0.5838]]}, "run_times": ["r²SCAN and HSE06 on the channel's crystal in our DFT code (8 atoms): 55 s on 16 vCPUs (Intel Xeon).", "melt and quench of the insulator on the channel with PET-MAD, 10 runs (238 atoms): 558 to 3,204 s each on 16 vCPUs (AMD EPYC, Intel Xeon).", "r²SCAN relaxation of the stack in our DFT code, 10 runs (238 atoms): 328 to 592 s each on 16 vCPUs (AMD EPYC, Intel Xeon).", "melt, quench and vibrations of the glass with PET-MAD, on its energy's gradient, 6 runs (104 atoms): 2,928 to 3,468 s each on 4 vCPUs (AMD EPYC, Intel Xeon).", "r²SCAN relaxation of the glass in our DFT code, 6 runs (104 atoms): 152 to 930 s each on 16 vCPUs (AMD EPYC, Intel Xeon).", "levels of the glass in our DFT code, once with HSE06 and twice with dielectric-dependent PBE0, 6 runs (104 atoms): 268 to 694 s each on 16 vCPUs (AMD EPYC, Intel Xeon)."]}